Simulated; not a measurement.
{"formula": "Tl3TbTm2Se6", "space_group": "C2/m", "property": "effective masses", "method": {"name": "r²SCAN+rVV10 without spin–orbit coupling or phonons, as the bare bands' conductivity masses, averaged over each edge's carriers at 300 K", "program": "Our DFT code and BoltzTraP2 26.3.1", "known_error": "We have no test with 4f electrons in the core, and in our tests against HSE06 with spin–orbit coupling, r²SCAN's mean masses were 8% off for the electrons of 12 semiconductors and 13% off for the holes of nine, which were mostly too light."}, "notes": ["A carrier's mass is the harmonic mean over directions.", "The distance to the next band is the least at one k-point, among the states within 0.1 eV of the edge.", "Spin–orbit coupling on its heavy atoms can change the masses markedly.", "Real 4f levels, which are left out, can lie within the gap, and then take the place of a band edge.", "Coordinates of k are in the reciprocal axes of the conventional cell.", "The remaining notes are on the crystal's structure and ground state.", "Tb and Tm are calculated as trivalent, with their 4f electrons held in the core, so those moments and levels are left out. Their PAW files are pslibrary's, regenerated with an added f projector that was set by agreement with VASP.", "Tm's empty 4f level may really lie below the conduction band, and narrow the gap.", "The gap in r²SCAN+rVV10 is typically 20 to 30% too narrow, by our tests.", "With spin–orbit coupling a gap in r²SCAN+rVV10 is usually too narrow, so it needn't be nearer the real one than the gap without.", "The ground state's values with spin–orbit coupling are our DFT code's without it, plus the changes that VASP finds in r²SCAN, since our DFT code can't add it with our PAW files that hold 4f electrons in the core."], "caution": "The crystal's structure or ground state is in some doubt; see the notes after the results.", "values": {"electron_mass_mₑ": 0.8, "electron_masses_by_direction_mₑ": {"at 6° from a": 0.79, "along b": 0.8, "at 6° from the normal to the ab plane": 0.82}, "electron_density_of_states_mass_mₑ": 2.4, "effective_density_of_conduction_states_at_300_K_per_cm3": 9.4e+19, "conduction_bottom_at": "near k = (0.11, 1, −0.04)", "distance_to_the_next_conduction_band_eV": 0.04, "hole_mass_mₑ": 0.28, "hole_masses_by_direction_mₑ": {"normal to the ab plane": 0.16, "along a": 0.46, "along b": 0.46}, "hole_density_of_states_mass_mₑ": 0.31, "effective_density_of_valence_states_at_300_K_per_cm3": 4.4e+18, "valence_top_at": "zone-boundary point k = (0, 0, 0.5)", "distance_to_the_next_valence_band_eV": 1.0}, "structure": {"cell": {"a": 7.099, "b": 12.296, "c": 8.054, "beta": 107.09}, "sites": [["Tl", "2a", 0, 0, 0], ["Tl", "4g", 0, 0.3347, 0], ["Tb", "2d", 0, 0.5, 0.5], ["Tm", "4h", 0, 0.1668, 0.5], ["Se", "4i", 0.2298, 0, 0.7032], ["Se", "8j", 0.2373, 0.331, 0.7045]], "relaxed_in": "r²SCAN+rVV10", "starting_structure": "a calculated one from the Alexandria database"}, "ground_state": {"method": "r²SCAN+rVV10", "program": "our DFT code", "energy_above_hull_meV_per_atom": 0, "magnetic_order_without_4f_moments": "none"}, "notes_on_the_results": {"notes": ["The remaining notes are on the crystal's structure and ground state.", "The ground state's band edges weren't searched for again with spin–orbit coupling, so its gap with that may be too wide."]}, "run_times": {"this_property": ["Our DFT code, r²SCAN+rVV10 single point with band energies, 6 runs (12 atoms, 30 k-points): from 16 s (bands at 55 k-points) to 54 s (bands at 320 k-points) on 16 vCPUs (Intel Xeon), summing to 3.2 min.", "Our DFT code, r²SCAN+rVV10 single point with band energies (12 atoms, 30 k-points, bands at 1 k-point): 15 s on 4 vCPUs (Intel Xeon).", "BoltzTraP2, band interpolation and Boltzmann transport (12 atoms, 5 bands, 667 irreducible k-points): 36 s on 4 vCPUs (AMD EPYC).", "Together these used 55 vCPU-minutes."]}}